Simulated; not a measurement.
{"material": "amorphous Zr₄₀Y₂₇Hf₂₄Ti₉ oxide", "family": "amorphous high-κ oxides", "design": {"base": "Zr", "second": "Hf", "second_percent": 24, "third": "Ti", "third_percent": 9, "fourth": "Y", "fourth_percent": 27, "nitrogen": 0}, "nominal_atomic_percent": {"Hf": 8.38, "O": 65.1, "Ti": 3.14, "Y": 9.42, "Zr": 13.96}, "method": "One cell of this glass, which learned potentials quenched from the melt and DFT then relaxed. One cell's values scatter about the glass's. Springs kept the hot anions from pairing. So fast a quench leaves more disorder than a real glass has, and the composition may really crystallise or unmix. VASP then calculated the cells in r²SCAN+rVV10 at one k-point, without spin. A cell counts as relaxed if no force is over 0.15 eV/Å. A learned potential proposes how the ions follow a strain or a field, and directions in which it slides are pinned. That can leave one cell's modulus a fifth too high. The moduli are Voigt's averages, an upper bound. Neighbours are counted within 1.32 times the cation's usual distance to its three nearest anions, and their means are over the cations. The mean bond length averages each kind of bond's median. The formation energy is from the elements' crystals and molecules, whose runs had their own cutoff and k-meshes, with no correction. The electrons' responses are plain r²SCAN's. The spectrum is of independent electrons on a finer mesh, with the empty bands raised by HSE06's shift. Tauc's line is fitted where α is 30,000 to 200,000 per cm, and no gap is given where it ends well below the cells' lowest transitions. The index is at 633 nm, from ε∞ in a finite field, with that spectrum's dispersion.", "check_against_measurements": {"summary": "Against measurements on dense films and bulk glasses of oxides and oxynitrides, this method's mean error, and its root-mean-square error in a change, were: density 1% low and 5% (45 cases); Young's modulus 18% low and 21% (29 cases); index 1% high and 3% (34 cases); dielectric constant κ 3% low and 37% (76 cases); Tauc gap 13% low and 23% (31 cases, and 1 with no value). Over amorphous materials of all sorts, they were 1% high and 2% for 50 bond lengths, and 1% high and 13% for 53 coordination numbers. No formation energy or thermal conductivity was compared.", "properties": {"density": {"bar": "met", "least_change_taken_as_resolved": "12%"}, "Young's modulus": {"bar": "missed, with an error in a change of 21% (23% among films), against a bar of 11% and 64% for predicting no change", "least_change_taken_as_resolved": "26%"}, "refractive index": {"bar": "missed, with an error in a change of 4.1% among films, against a bar of 3.5% and 19% for predicting no change", "least_change_taken_as_resolved": "7%"}, "dielectric constant κ": {"bar": "missed, with an error in a change of 37% (45% among films), against a bar of 15% and 90% for predicting no change", "least_change_taken_as_resolved": "57%"}, "Tauc gap": {"bar": "missed, with an error in a change of 23%, against a bar of 9% and 39% for predicting no change", "least_change_taken_as_resolved": "26%"}, "mean bond length": {"bar": "missed, with an error in a change of 2.7% among films, against a bar of 2% and 22% for predicting no change", "least_change_taken_as_resolved": "4%"}, "mean coordination number": {"bar": "missed, with an error in a change of 13% (15% among films), against a bar of 10% and 69% for predicting no change", "least_change_taken_as_resolved": "17%"}}}, "known_limit": "In the comparison with measurements, five of nine films with much La or Zr had a calculated κ of 1.6 to 1.8 times the measured one, though two of LaLuO₃ had a third too little. So a rise in κ that comes from adding either may not be real.", "atoms_in_the_cell": {"Hf": 8, "O": 65, "Ti": 3, "Y": 10, "Zr": 14}, "density_g_per_cm3": 6.107, "youngs_modulus_gpa": 120.769, "mean_coordination": 6.171, "mean_bond_length_angstrom": 2.151, "formation_energy_ev_per_atom": -3.715, "static_dielectric_constant": 19.328, "refractive_index": 2.1, "tauc_gap_ev": 4.731, "bulk_modulus_gpa": 113.655, "shear_modulus_gpa": 45.645, "electronic_dielectric_constant": 4.269, "hse06_gap_between_levels_at_gamma_ev": 4.718, "failures": [], "structure_from_the_learned_potential": {"cubic_cell_side_angstrom": 10.934, "positions_angstrom": {"Hf": [[0.046, 4.65, 9.224], [6.585, 10.644, 5.966], [1.318, 3.696, 3.683], [0.198, 6.259, 5.148], [2.371, 9.042, 6.795], [10.602, 8.38, 10.08], [9.53, 2.822, 1.363], [4.162, 1.454, 1.398]], "O": [[6.964, 10.434, 0.79], [3.215, 9.839, 5.139], [6.768, 4.523, 9.625], [5.962, 6.448, 4.088], [3.622, 0.405, 3.073], [2.127, 5.207, 5.037], [6.325, 1.696, 9.571], [3.055, 2.79, 4.612], [9.193, 1.202, 2.662], [2.698, 4.835, 2.601], [2.702, 6.703, 0.462], [4.045, 5.438, 9.434], [3.439, 7.443, 7.342], [4.673, 3.173, 0.315], [9.426, 5.022, 8.032], [10.721, 4.09, 2.408], [10.777, 4.242, 5.123], [1.061, 9.626, 0.233], [5.062, 5.866, 1.183], [6.529, 10.442, 8.022], [6.057, 8.732, 5.986], [5.772, 8.303, 2.04], [6.083, 10.148, 3.876], [6.766, 3.445, 6.943], [5.023, 1.021, 6.113], [0.777, 1.633, 3.959], [7.825, 4.05, 1.642], [4.006, 3.175, 8.009], [8.183, 6.613, 2.63], [3.287, 7.504, 3.556], [0.068, 2.62, 9.169], [6.381, 6.456, 7.756], [7.477, 1.266, 4.747], [8.422, 1.94, 10.922], [0.709, 10.591, 6.205], [8.578, 9.927, 5.617], [9.241, 9.627, 0.087], [9.898, 4.543, 0.044], [1.986, 1.847, 6.718], [8.83, 7.022, 0.143], [8.529, 9.434, 2.755], [4.091, 0.367, 10.709], [0.91, 7.792, 6.177], [1.759, 4.083, 10.409], [7.667, 4.217, 4.415], [6.341, 7.864, 10.405], [4.501, 4.702, 5.973], [2.443, 2.478, 1.316], [1.6, 5.03, 7.813], [0.365, 6.548, 3.235], [6.072, 1.778, 1.994], [10.918, 7.598, 1.092], [9.856, 1.963, 6.632], [3.452, 9.038, 1.389], [5.263, 4.141, 3.284], [3.877, 8.227, 9.829], [9.911, 10.67, 8.498], [0.547, 6.553, 9.681], [3.577, 10.125, 8.086], [1.308, 8.852, 8.693], [0.078, 1.524, 0.742], [9.31, 7.042, 5.528], [9.23, 8.032, 8.624], [1.054, 9.521, 3.03], [1.879, 0.887, 9.449]], "Ti": [[1.382, 2.219, 10.63], [6.884, 5.071, 3.085], [4.734, 7.549, 0.598]], "Y": [[8.002, 6.304, 9.224], [8.834, 3.887, 6.3], [10.02, 8.898, 6.871], [4.649, 1.117, 8.366], [7.586, 7.985, 4.452], [10.542, 10.434, 1.726], [7.947, 0.142, 9.72], [9.733, 0.781, 4.871], [5.421, 8.386, 8.111], [5.784, 2.838, 5.058]], "Zr": [[2.555, 6.656, 9.07], [1.718, 7.925, 2.106], [9.865, 5.961, 1.646], [3.358, 4.687, 0.669], [6.676, 3.076, 0.023], [4.042, 5.622, 4.096], [2.686, 3.787, 6.627], [4.273, 9.342, 3.312], [5.503, 4.665, 7.99], [2.392, 0.846, 4.878], [7.654, 8.47, 1.064], [7.286, 0.316, 2.631], [2.741, 9.903, 10.126], [0.31, 1.055, 7.863]]}}, "structure_relaxed_by_dft": {"cubic_cell_side_angstrom": 10.912, "positions_angstrom": {"Hf": [[0.038, 4.631, 9.196], [6.568, 10.635, 5.945], [1.317, 3.673, 3.659], [0.184, 6.219, 5.15], [2.366, 9.011, 6.774], [10.578, 8.379, 10.05], [9.507, 2.824, 1.351], [4.149, 1.469, 1.407]], "O": [[6.953, 10.428, 0.791], [3.227, 9.806, 5.131], [6.746, 4.515, 9.606], [5.948, 6.441, 4.078], [3.635, 0.405, 3.076], [2.109, 5.189, 5.026], [6.298, 1.697, 9.551], [3.077, 2.788, 4.596], [9.178, 1.227, 2.661], [2.698, 4.829, 2.595], [2.661, 6.703, 0.457], [4.027, 5.431, 9.436], [3.437, 7.417, 7.327], [4.646, 3.176, 0.317], [9.402, 4.996, 7.99], [10.724, 4.078, 2.373], [10.748, 4.194, 5.107], [1.056, 9.627, 0.226], [5.038, 5.88, 1.188], [6.51, 10.435, 7.994], [6.017, 8.721, 5.955], [5.775, 8.304, 2.043], [6.085, 10.148, 3.872], [6.722, 3.415, 6.935], [4.974, 1.018, 6.074], [0.794, 1.619, 3.948], [7.816, 4.057, 1.637], [3.976, 3.178, 8.005], [8.16, 6.627, 2.609], [3.284, 7.488, 3.561], [0.071, 2.603, 9.143], [6.366, 6.449, 7.741], [7.476, 1.285, 4.758], [8.408, 1.944, 10.879], [0.726, 10.534, 6.204], [8.55, 9.906, 5.608], [9.214, 9.611, 0.089], [9.871, 4.536, 0.027], [1.988, 1.834, 6.704], [8.826, 7.01, 0.129], [8.529, 9.44, 2.757], [4.087, 0.367, 10.713], [0.912, 7.735, 6.19], [1.745, 4.073, 10.388], [7.647, 4.214, 4.41], [6.345, 7.858, 10.388], [4.487, 4.703, 5.966], [2.414, 2.464, 1.33], [1.587, 5.028, 7.798], [0.37, 6.515, 3.235], [6.06, 1.793, 1.999], [10.874, 7.628, 1.117], [9.833, 1.913, 6.633], [3.452, 9.018, 1.389], [5.256, 4.142, 3.262], [3.882, 8.207, 9.814], [9.935, 10.605, 8.516], [0.519, 6.538, 9.672], [3.567, 10.094, 8.068], [1.332, 8.797, 8.687], [0.065, 1.516, 0.723], [9.283, 7.035, 5.508], [9.198, 8.016, 8.598], [1.074, 9.505, 3.035], [1.889, 0.881, 9.426]], "Ti": [[1.381, 2.213, 10.611], [6.869, 5.073, 3.079], [4.742, 7.558, 0.593]], "Y": [[7.994, 6.279, 9.193], [8.793, 3.821, 6.294], [9.997, 8.861, 6.845], [4.627, 1.12, 8.336], [7.563, 7.983, 4.437], [10.531, 10.409, 1.728], [7.932, 0.144, 9.694], [9.733, 0.76, 4.852], [5.412, 8.378, 8.088], [5.757, 2.833, 5.024]], "Zr": [[2.525, 6.652, 9.051], [1.716, 7.888, 2.111], [9.842, 5.959, 1.633], [3.342, 4.696, 0.656], [6.657, 3.072, 0.029], [4.024, 5.615, 4.092], [2.668, 3.776, 6.607], [4.276, 9.318, 3.317], [5.474, 4.661, 7.975], [2.426, 0.834, 4.87], [7.656, 8.455, 1.059], [7.285, 0.33, 2.621], [2.747, 9.879, 10.111], [0.332, 1.032, 7.854]]}}, "run_times": ["melt and quench on the learned potential PET-MAD-S 1.6 (with VASP's single points, to correct its pressure), 6 runs (98 to 103 atoms): 7,213 to 12,728 s each on 4 vCPUs (AMD EPYC).", "r²SCAN+rVV10 relaxation in VASP, 6 runs (98 to 103 atoms): 313 to 625 s each on 16 vCPUs (AMD EPYC, Intel Xeon).", "r²SCAN response to a field in VASP, 4 runs (98 to 103 atoms): 1,391 to 2,519 s each on 16 vCPUs (AMD EPYC, Intel Xeon).", "r²SCAN+rVV10 force constants in VASP, 4 runs (98 to 103 atoms): 717 to 811 s each on 16 vCPUs (AMD EPYC).", "r²SCAN+rVV10 elastic constants in VASP, 6 runs (98 to 103 atoms): 1,125 to 1,564 s each on 16 vCPUs (AMD EPYC, Intel Xeon).", "HSE06 levels in VASP, 4 runs (98 to 103 atoms): 343 to 420 s each on 16 vCPUs (AMD EPYC).", "r²SCAN optical spectrum in VASP, 4 runs (98 to 103 atoms): 848 to 1,041 s each on 16 vCPUs (AMD EPYC, Intel Xeon)."]}